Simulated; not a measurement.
{"formula": "Al2Se3", "space_group": "Cc", "property": "Seebeck coefficient against doping and temperature", "of": {"carriers": "holes"}, "method": {"name": "Boltzmann equation at a constant relaxation time, on r²SCAN's bands with spin–orbit coupling", "program": "The DFT code and BoltzTraP2 26.3.1"}, "notes": ["BoltzTraP2 interpolated the bands from 382 k-points that symmetry leaves distinct, and misses further points near the edges by about 1 meV.", "Each mass is that of one parabolic band with as many holes and the same conductivity or Seebeck coefficient.", "The values without an axis are for grains of all orientations side by side. In so low a symmetry the axes are the conductivity's principal ones, which are found anew at each doping and temperature.", "While one sign of carrier conducts, the coefficient depends on how the relaxation time changes with energy, and not on its length. The second set of values has scattering in proportion to the density of states, which in doped crystals missed measurements by more, nearly always falling short, and sometimes had the wrong sign.", "The highest power factor is sought among the dopings of 10¹⁷ to 10²¹ per cm³ that give the coefficient the carriers' own sign, and leave the Fermi level within 0.5 eV of the gap.", "Doping only moves the Fermi level in the static crystal's bands, which is crude at 10²¹ per cm³. Phonon drag and polarons are left out, and whether the crystal can be so doped or so heated isn't calculated.", "The remaining notes are on the crystal's structure and ground state.", "The gap in r²SCAN is typically 20 to 30% too narrow, by our tests."], "caution": "Some of these results are doubtful; see the notes after them.", "values": {"net_doping_per_cm3": [1e+18, 1e+19, 1e+20, 1e+21], "seebeck_coefficient_microvolt_per_K": {"300 K": [621, 423, 230, 73], "600 K": [701, 503, 306, 121], "900 K": [739, 541, 343, 148]}, "seebeck_coefficient_with_scattering_by_density_of_states_microvolt_per_K": {"300 K": [571, 374, 184, 48], "600 K": [664, 466, 271, 109], "900 K": [720, 522, 326, 148]}, "seebeck_coefficient_by_axis_microvolt_per_K": {"best conducting": {"300 K": [624, 426, 233, 78], "600 K": [707, 509, 312, 128], "900 K": [745, 547, 349, 155]}, "second": {"300 K": [603, 405, 210, 41], "600 K": [669, 470, 273, 80], "900 K": [703, 504, 306, 109]}, "third": {"300 K": [625, 427, 233, 53], "600 K": [683, 484, 286, 84], "900 K": [708, 510, 311, 108]}}, "conductivity_over_relaxation_time_1e18_per_ohm_m_s": {"300 K": [0.02, 0.2, 2.0, 16], "600 K": [0.017, 0.17, 1.6, 14], "900 K": [0.015, 0.15, 1.4, 13]}, "conductivity_over_relaxation_time_by_axis_1e18_per_ohm_m_s": {"best conducting": {"300 K": [0.048, 0.48, 4.7, 39], "600 K": [0.041, 0.41, 4.0, 36], "900 K": [0.037, 0.37, 3.6, 34]}, "second": {"300 K": [0.0083, 0.083, 0.78, 4.5], "600 K": [0.0056, 0.056, 0.53, 3.6], "900 K": [0.0041, 0.041, 0.4, 3.0]}, "third": {"300 K": [0.0049, 0.049, 0.48, 3.8], "600 K": [0.0038, 0.038, 0.37, 2.9], "900 K": [0.003, 0.03, 0.29, 2.3]}}, "fermi_level_below_the_valence_band_top_eV": {"300 K": [-0.12, -0.06, 0.0, 0.11], "600 K": [-0.31, -0.19, -0.06, 0.1], "900 K": [-0.51, -0.33, -0.14, 0.07]}, "conductivity_mass_in_electron_masses": {"300 K": [1.4, 1.4, 1.4, 1.8], "600 K": [1.7, 1.7, 1.7, 2.0], "900 K": [1.9, 1.9, 2.0, 2.2]}, "seebeck_mass_in_electron_masses": {"300 K": [2.7, 2.7, 2.7, 2.5], "600 K": [2.5, 2.5, 2.5, 2.3], "900 K": [2.2, 2.2, 2.2, 2.0]}, "highest_power_factor_over_relaxation_time_1e10_W_per_m_K2_s": {"300 K": 12, "600 K": 23, "900 K": 30}, "doping_at_that_power_factor_per_cm3": {"300 K": 3e+20, "600 K": 5e+20, "900 K": 7e+20}, "seebeck_coefficient_at_that_power_factor_microvolt_per_K": {"300 K": 156, "600 K": 171, "900 K": 180}, "gap_of_these_bands_eV": 2.51}, "structure": {"cell": {"a": 11.824, "b": 6.78, "c": 7.392, "beta": 121.09}, "sites": [["Al", "4a", 0, 0.0657, 0], ["Al", "4a", 0.1589, 0.4035, 0.4879], ["Se", "4a", 0.0292, 0.4139, 0.1035], ["Se", "4a", 0.2021, 0.0889, 0.6288], ["Se", "4a", 0.3628, 0.4112, 0.1152]], "relaxed_in": "r²SCAN", "starting_structure": "a measured one from the Crystallography Open Database"}, "ground_state": {"method": "r²SCAN", "program": "dft", "energy_above_hull_meV_per_atom": 0, "magnetic_order": "none"}, "notes_on_the_results": {"notes": ["The bands have a gap of 2.51 eV, against a gap of 2.52 eV without spin–orbit coupling.", "Within 0.3 eV of their top, the valence bands have maxima at Γ (one valley)."], "on_the_method": {"known_error": "In our only tests with gaps over 1 eV in r²SCAN, on three oxides and TiCoSb, whose gaps reach 2.2 eV, it fell short of all 14 measured coefficients, typically by a third."}}, "run_times": {"this_property": ["r²SCAN+SOC single point with band energies, 3 runs (10 atoms, 36 k-points): from 29 s (bands at 46 k-points) to 83 s (bands at 216 k-points) on 16 vCPUs (AMD EPYC), summing to 2.7 min.", "BoltzTraP2, band interpolation and Boltzmann transport (10 atoms, 16 bands, 382 irreducible k-points): 6 s on 4 vCPUs (Intel Xeon).", "BoltzTraP2, band interpolation and search for valleys (10 atoms, 16 bands, 382 irreducible k-points): 3 s on 4 vCPUs (Intel Xeon).", "Together these used 44 vCPU-minutes."]}}